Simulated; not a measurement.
{"formula": "LaCoPd2Ga4", "space_group": "R-3m", "property": "relaxed structure and formation energy", "method": {"name": "r²SCAN", "program": "dft", "known_error": "On magnetic metals in our tests, it missed measured formation enthalpies by 0.08 eV per atom and volumes by 2% on average. Its competing phases and elements may have used any of our builds. Put on one zero, their energies agreed within 0.13 meV per atom in nine of ten, but about one magnetic run in fifty ended in another state."}, "notes": ["A learned potential took the relaxation's first steps, and DFT finished it. No distortion of lower symmetry was looked for, except any that an order of spins or orbitals brings, so the crystal may be unstable against one.", "The hull is built from a list of measured and predicted phases of these elements, in the same method. Most of those were relaxed by a learned potential and then loosely by DFT, which in a few left the potential's cell as it was.", "In our tests the cohesive energies of 22 transition metals missed by 0.4 eV per atom on average, and a compound carries its elements' errors in proportion.", "The states at the Fermi level are averaged over about 0.1 eV.", "A label such as Ga1 counts that element's sites, in the structure's order.", "Our list of phases has no other structure of this formula, so none was compared.", "r²SCAN puts the magnetic metals Cr, Fe and Co too low in energy beside many of their compounds, so one that has been made can seem unstable, most of all where that element is among its competing phases. In our tests, the formation energies of CoSb, Co₂P, Zr₂Co, HfCo₂, FeGe, FeSi and Cr₃Si lay about 0.1 to 0.2 eV per atom above measured ones, but those of Pt's alloys with Cr or Fe (CrPt₃, FePt, FePt₃ and Fe₃Pt) lay about as far below.", "r²SCAN can give a metal moments that are too large, or that the real one lacks, and can choose the wrong order."], "caution": "Some of these results are doubtful; see the notes after them.", "values": {"formation_energy_eV_per_atom": -0.582, "energy_above_hull_meV_per_atom": 92, "cohesive_energy_eV_per_atom": 4.11, "band_gap_eV": 0.0, "states_at_fermi_level_per_eV_per_atom": 0.41, "unenhanced_sommerfeld_coefficient_mJ_per_K2_per_mol_of_atoms": 0.96, "density_g_per_cm3": 8.22, "volume_Å3_per_atom": 17.42, "magnetic_order": "antiferromagnetic", "kind_of_order_is_decided_in_this_method": true, "net_moment_μB_per_formula_unit": 0.0, "dimensions_of_bonding": 3, "is_polar": false, "nearest_neighbours_Å": {"Co–Ga": 2.52, "Pd–Ga": 2.56, "La–Ga": 3.13}, "neighbours": {"La": "6 Ga at 3.13 Å [octahedron, angles 85 to 95°]", "Co": "8 Ga (2 at 2.52 and 6 at 2.60 Å) and 6 Pd at 3.01 Å", "Pd": "7 Ga (3 at 2.56, 3 at 2.61 and 1 at 2.62 Å) and 3 Co at 3.01 Å", "Ga1": "3 Co at 2.60 Å, 4 Pd (3 at 2.61 and 1 at 2.62 Å) and 6 Ga (3 at 2.96 and 3 at 2.99 Å)", "Ga2": "1 Co at 2.52 Å, 3 Pd at 2.56 Å, 3 Ga at 2.96 Å and 3 La at 3.13 Å"}, "shortest_distances_of_other_pairs_Å": {"La–Pd": 3.66}, "lowest_mixture_of_other_formulas": [{"formula": "LaPdGa3", "space_group": "Cmcm", "share_of_atoms": 0.625, "formation_energy_eV_per_atom": -0.816, "structure_is_by_analogy": true}, {"formula": "PdGa", "space_group": "P2_13", "share_of_atoms": 0.25, "formation_energy_eV_per_atom": -0.656, "structure_is_from": "the Materials Project"}, {"formula": "Co", "share_of_atoms": 0.125}], "energy_above_that_mixture_meV_per_atom": 92}, "structure": {"cell": {"a": 4.24, "c": 26.858}, "sites": [["La", "3a", 0, 0, 0], ["Co", "3b", 0, 0, 0.5], ["Pd", "6c", 0, 0, 0.2321], ["Ga", "6c", 0, 0, 0.1346], ["Ga", "6c", 0, 0, 0.4062]], "relaxed_in": "r²SCAN", "before_relaxation": {"source": "a calculated one from the Alexandria database", "space_group": "R-3m", "cell": {"a": 4.261, "c": 26.895}, "sites": [["La", "3a", 0, 0, 0], ["Co", "3b", 0, 0, 0.5], ["Pd", "6c", 0, 0, 0.2329], ["Ga", "6c", 0, 0, 0.1359], ["Ga", "6c", 0, 0, 0.4053]]}}, "notes_on_the_results": {"notes": ["The formation energy is relative to double hcp La, ferromagnetic fcc Co (lower in r²SCAN than its usual form), fcc Pd (ferromagnetic in r²SCAN, unlike the real metal; the moments lower that metal by about 10 meV per Pd atom) and α-Ga.", "In its magnetic order, a distortion strains the crystal by up to 0.5% and shifts atoms by up to 0.01 Å, which is averaged out in the structure that is given."]}, "run_times": {"relaxation_and_ground_state": ["The learned potential PET-OMat, first guess at the structure, which DFT may not use (8 atoms): 10 s on 4 vCPUs (AMD EPYC).", "r²SCAN single point, 5 runs (8 atoms): from 6 s (338 k-points, light settings) to 28 s (392 k-points, spin-polarised, light settings) on 4 vCPUs, summing to 64 s.", "r²SCAN single point, 7 runs (spin-polarised): from 9 s (16 atoms, 169 k-points, light settings) to 46 s (32 atoms, 128 k-points, light settings) on 16 vCPUs (AMD EPYC), summing to 2.6 min.", "r²SCAN relaxation, 2 runs (spin-polarised, 5 steps): 20 s (8 atoms, 338 k-points) and 25 s (16 atoms, 144 k-points) on 16 vCPUs.", "r²SCAN relaxation (16 atoms, 144 k-points, spin-polarised, 4 steps): 7.3 min on 16 vCPUs (Intel Xeon).", "r²SCAN single point (16 atoms, 360 k-points, spin-polarised): 3.4 min on 32 vCPUs (AMD EPYC).", "r²SCAN single point (16 atoms, 360 k-points, spin-polarised): 6.4 min on 16 vCPUs (Intel Xeon).", "r²SCAN single point with band energies (16 atoms, 360 k-points, bands at 233 k-points, spin-polarised): 60 s on 16 vCPUs (AMD EPYC).", "Together these used 6.7 vCPU-hours."]}}